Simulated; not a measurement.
{"formula": "Bi2TeS2", "space_group": "R3m", "property": "doping limits", "method": {"name": "r²SCAN+rVV10 supercells of the charged native defects, at one k-point, corrected for their size, and set against HSE06's band edges", "program": "VASP 6.6.1, with our DFT code for the band edges and the permittivity, and pydefect 0.10.1 for the correction", "known_error": "Where two crystals' limits differed by 0.75 eV or more, the one with the lower value had reached the higher measured carrier density in 26 of 26 p-type pairs, mostly against three oxides, and 36 of 47 n-type ones, and in wide gaps the limits can be too hopeful by 0.7 eV or more."}, "notes": ["The limits are from vacancies of Bi, Te and S; interstitial Bi, Te and S; the antisites S on Bi, Te on Bi, Bi on S and Bi on Te. Net charges are in brackets, with any spin. With its electrons paired, each is taken at its usual charges. Unpaired electrons are tried where one of those states has a level for them. A listed state needn't be the defect's stable one anywhere in the gap, and at a high charge may include carriers that the host traps beside it. The supercell has 50 atoms, and its images lie 10.9 Å apart. There, at one mean-value k-point, away from Γ, VASP relaxed 28 defect structures with PBEsol, and then, with r²SCAN+rVV10, each defect's best at each charge that it held. A relaxation stops, often at its first step in the second functional, once it is predicted to gain under 4 meV more in the first or 8 meV in the second, and that gain is counted. One that runs out of steps may have up to 50 meV left. The size correction (after Kumagai and Oba) uses a static permittivity of 14 to 89 by axis.", "A limit is the Fermi level at which the first of these native defects costs nothing, and says nothing of whether a dopant dissolves or is shallow.", "The remaining notes are on the crystal's structure and ground state.", "The ground state's two gaps alone don't show whether spin–orbit coupling has inverted the bands.", "Without spin–orbit coupling, the gap in r²SCAN+rVV10 of a compound of Pb, Bi or Po can be far wider than the real one, as it is in PbTe and Bi₂Te₃.", "With spin–orbit coupling a gap in r²SCAN+rVV10 is usually too narrow, unless the bands are inverted, so it needn't be nearer the real one than the gap without."], "caution": "Some of these results are doubtful; see the notes after them.", "values": {"host_band_gap_eV": 1.16, "p_type_limit_above_valence_band_eV": 0.24, "n_type_limit_below_conduction_band_eV": -0.11, "growth_for_these_limits": "the best for each doping"}, "structure": {"cell": {"a": 4.135, "c": 29.173}, "sites": [["Bi", "3a", 0, 0, 0], ["Bi", "3a", 0, 0, 0.2097], ["Te", "3a", 0, 0, 0.3957], ["S", "3a", 0, 0, 0.6035], ["S", "3a", 0, 0, 0.829]], "relaxed_in": "r²SCAN+rVV10", "starting_structure": "a calculated one, made by putting other elements into a structure from the Materials Project or the Crystallography Open Database and relaxing it with the learned potential PET-OMat"}, "ground_state": {"method": "r²SCAN+rVV10", "program": "our DFT code", "energy_above_hull_meV_per_atom": 21, "magnetic_order": "none"}, "notes_on_the_results": {"notes": ["Aligned by the mean electrostatic potential, HSE06's valence-band top lies 0.18 eV below r²SCAN+rVV10's, and its conduction-band bottom 0.06 eV above r²SCAN+rVV10's, whose gap is 0.92 eV with the supercell's settings. These values leave out spin–orbit coupling, which narrows the ground state's gap by 0.73 eV. The chemical potentials are bounded by the crystal's competing phases, calculated in our DFT code with r²SCAN+rVV10 at 0 K. Any lower form of its own formula is ignored. These energies put the crystal 21 meV per atom above its competing phases of other formulas, which is within the functional's error, so it is taken as level with them, which narrows the chemical potentials' range or fixes them.", "p-type limit: 0.24 eV, counted from the valence-band top into the gap. With the Fermi level there, interstitial Bi (3+) and Te on Bi (+) cost nothing. By HSE06's edges that is too near the edge to tell whether p-type doping is hindered. This is with chemical potentials, counted from the elements at 0 K, of −0.67 eV for Bi, −0.02 eV for Te and −0.31 eV for S, in equilibrium with solid Bi₂S₃ from the Materials Project and solid Bi₂Te₂S from the Materials Project.", "In that growth, with the Fermi level at the valence-band top, the formation energies, in the order in which the donors would pin it, are −0.71 eV for interstitial Bi (3+), −0.24 eV for Te on Bi (+), −0.38 eV for the S vacancy (2+), −0.04 eV for the Te vacancy (2+), 0.38 eV for interstitial Bi (4+, spin 1/2), 0.55 eV for interstitial Bi (5+) and 0.84 eV for S on Bi (+). Where a defect costs more at a greater charge, by these energies it never takes that charge with the Fermi level in the gap. Interstitial Bi (3+) has 3 S at 2.74 Å and 3 Te at 3.03 Å.", "n-type limit: −0.11 eV, counted from the conduction-band bottom into the gap, and so inside the band. Only with the Fermi level there would the Bi vacancy (3−) and Bi on Te (−) cost nothing. By HSE06's edges that is too near the edge to tell whether n-type doping is hindered. This is with chemical potentials, counted from the elements at 0 K, of −0.13 eV for Bi, −0.38 eV for Te and −0.67 eV for S, in equilibrium with solid Bi₂S₃ from the Materials Project and solid Bi₂Te₂S from the Materials Project.", "In that growth, with the Fermi level at the conduction-band bottom, the formation energies, in the order in which the acceptors would pin it, are 0.33 eV for the Bi vacancy (3−), 0.11 eV for Bi on Te (−), 0.47 eV for Bi on S (−), 2.56 eV for interstitial S (2−), 2.75 eV for interstitial Te (2−), 2.75 eV for interstitial S (−, spin 1/2) and 2.87 eV for interstitial Te (−, spin 1/2). Around the Bi vacancy (3−), its 6 nearest S (at first 2.76 to 2.97 Å away) move about 0.15 Å outwards.", "The S vacancy (2−), the S vacancy (−), the Te vacancy (2−) and the Te vacancy (−) are left out, since each doesn't hold that charge here, and gives electrons to the conduction band or to distant atoms. Whether a defect holds a charge was tested only in PBEsol or r²SCAN, so a state that is left out might be held with the Fermi level between r²SCAN's band edge and HSE06's. The n-type limit lies beyond r²SCAN's own band edge, so such a state could pin the Fermi level sooner. A hole or an electron in a wide orbital that is made of a band's own states is taken to move with that band's edge from r²SCAN to HSE06. The formation energies above include that change, which is 0.36 eV for interstitial Bi (5+), 0.18 eV for interstitial Bi (4+, spin 1/2) and 0.06 eV for interstitial Te (−, spin 1/2)."]}, "run_times": {"this_property": ["Our DFT code, r²SCAN single point, 2 runs (5 atoms): 4 s (100 k-points) and 9 s (338 k-points) on 4 vCPUs.", "Our DFT code, r²SCAN single point with band energies, 3 runs (5 atoms): from 5 s (200 k-points, bands at 7 k-points) to 20 s (200 k-points, bands at 104 k-points) on 4 vCPUs (Intel Xeon), summing to 31 s.", "Our DFT code, HSE06 single point with band energies (5 atoms, 121 k-points, bands at 4 k-points): 70 s on 16 vCPUs (Intel Xeon).", "Our DFT code, r²SCAN DFPT Γ-point phonons, permittivity and Born charges with their ground state (5 atoms, 200 k-points, 675-point k-mesh for the density and further k-points of its own for the field's response): 1.7 min on 4 vCPUs (AMD EPYC).", "pydefect, finite-size charge corrections, 42 runs: 2 to 5 s each on 4 vCPUs, summing to 1.8 min.", "Its runs, timed or not, include those on the perfect crystal, and any on an element, but not those behind its hull of competing phases."]}}